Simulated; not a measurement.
{"material": "Al(001) on Ti-ended Ti₅Si₃(0001) (Mn₅Si₃ structure)", "family": "metal films on ceramics with which they would react", "design": {"metal": "Al(001)", "substrate": "Ti5Si3(0001):Ti"}, "interface": "Al(001) on Ti-ended Ti₅Si₃(0001) (Mn₅Si₃ structure)", "metal_structure": "fcc", "model": "A clean film on a clean face, at 0 K. It is strained to a common cell with at least six of its atoms to a layer, and never to a smaller one or a multiple of that, even where the two lattices match, so it usually meets the face at many different sites. The work of adhesion is the work to part them, or twice the metal's surface energy if that is less. The contact angle follows from it by the Young–Dupré equation.", "method": "r²SCAN+rVV10 with PAW at 450 eV, in the DFT code. The learned potential PET-MAD searched for the face's reconstruction and the film's placing, and DFT relaxed the lowest that it found, with the ceramic's lower half held and the film's outer layers rigid. There is no dipole correction. Each material's crystal and surface energy, and an insulator's band edges, were calculated once beforehand, and aren't among this design's timed runs.", "check_against_measurements": {"summary": "This method failed its check. On 45 pairs that would react, changes in the work of adhesion were 1.3 J/m² from those of liquid drops, mostly read at second hand, where 0.45 was allowed and predicting none gives 0.94. Under half of the large changes had the right sign. The drops' works were divided by 0.78, for temperature. A real drop lies on the products of its reaction, while this film lies on the unreacted crystal. The angle was not scored, and the height and any barrier are unchecked.", "properties": {}}, "warnings": ["This face's ending names its highest atoms, or an ionic crystal's highest cation, which needn't make up its whole outer plane."], "caution": "Some of these results are doubtful; see the notes after them.", "work_of_adhesion_J_per_m2": 2.39, "work_to_part_J_per_m2": 3.1, "work_to_part_before_sides_relax_J_per_m2": 4.22, "work_to_part_by_PET_MAD_J_per_m2": 2.93, "given_back_as_sides_relax_J_per_m2": {"film": 0.86, "ceramic": 0.25}, "contact_angle_degrees": 0, "metal_surface_energy_J_per_m2": 1.2, "ceramic_surface_energy_mean_of_both_faces_J_per_m2": 2.35, "first_layer_above_highest_ceramic_atom_angstrom": 1.31, "first_layer_to_nearest_ceramic_atom": {"Al–Ti": {"least_angstrom": 2.65, "mean_angstrom": 2.78, "film_atoms": 20, "film_atoms_near_the_least": 20, "near_means_within_angstrom": 0.35}, "Al–Si": {"least_angstrom": 2.5, "mean_angstrom": 3.22, "film_atoms": 20, "film_atoms_near_the_least": 9, "near_means_within_angstrom": 0.35}}, "in_the_top_angstrom_of_a_cell_of_the_bare_face": "2 Ti", "area_angstrom2": 143.5, "film_principal_strains": [-0.032, -0.0686], "angle_as_laid_between_film_shortest_in_plane_bond_and_face_shortest_repeat_degrees": 13.9, "k_mesh": [4, 2, 1], "crystals": ["Ti₅Si₃ is indexed in P63/mcm, with a = 7.432 Å, c = 5.100 Å, as DFT relaxed it. It started from the Crystallography Open Database's entry 1541130, which PET-MAD relaxed first."], "structure_relaxed_by_PET_MAD": {"cell_angstrom": [[-3.716, 6.436, 0.0], [-14.864, -12.872, 0.0], [0.0, 0.0, 28.518]], "elements": ["Ti", "Ti", "Ti", "Ti", "Ti", "Ti", "Ti", "Ti", "Ti", "Si", "Si", "Si", "Si", "Si", "Si", "Si", "Si", "Si", "Ti", "Ti", "Ti", "Ti", "Ti", "Ti", "Ti", "Ti", "Ti", "Ti", "Ti", "Ti", "Ti", "Ti", "Ti", "Si", "Si", "Si", "Si", "Si", "Si", "Si", "Si", "Si", "Ti", "Ti", "Ti", "Ti", "Ti", "Ti", "Ti", "Ti", "Ti", "Ti", "Ti", "Ti", "Ti", "Ti", "Ti", "Si", "Si", "Si", "Si", "Si", "Si", "Si", "Si", "Si", "Ti", "Ti", "Ti", "Ti", "Ti", "Ti", "Ti", "Ti", "Ti", "Ti", "Ti", "Ti", "Ti", "Ti", "Ti", "Si", "Si", "Si", "Si", "Si", "Si", "Si", "Si", "Si", "Ti", "Ti", "Ti", "Ti", "Ti", "Ti", "Al", "Al", "Al", "Al", "Al", "Al", "Al", "Al", "Al", "Al", "Al", "Al", "Al", "Al", "Al", "Al", "Al", "Al", "Al", "Al", "Al", "Al", "Al", "Al", "Al", "Al", "Al", "Al", "Al", "Al", "Al", "Al", "Al", "Al", "Al", "Al", "Al", "Al", "Al", "Al", "Al", "Al", "Al", "Al", "Al", "Al", "Al", "Al", "Al", "Al", "Al", "Al", "Al", "Al", "Al", "Al", "Al", "Al", "Al", "Al", "Al", "Al", "Al", "Al", "Al", "Al", "Al", "Al", "Al", "Al", "Al", "Al", "Al", "Al", "Al", "Al", "Al", "Al", "Al", "Al"], "positions_angstrom": [[-16.707, -6.435, 5.673], [-5.559, 0.001, 5.673], [-9.275, -6.435, 5.673], [-12.084, -8.059, 5.672], [-4.653, 4.814, 5.672], [-8.369, -1.622, 5.672], [-12.084, -4.812, 5.672], [-15.8, -11.248, 5.672], [-8.368, 1.624, 5.672], [-14.02, -6.435, 5.5], [-2.872, 0.001, 5.5], [-10.304, 0.001, 5.5], [-13.426, -10.383, 5.5], [-5.994, 2.489, 5.5], [-9.71, -3.947, 5.5], [-13.426, -2.487, 5.503], [-17.142, -8.924, 5.503], [-5.994, -2.487, 5.503], [-14.863, -4.291, 6.614], [-3.716, 2.146, 6.614], [-7.431, -4.291, 6.614], [-14.862, -8.58, 6.614], [-3.714, -2.144, 6.614], [-11.146, -2.144, 6.614], [-12.982, -6.435, 8.087], [-1.835, 0.001, 8.087], [-9.267, 0.001, 8.087], [-13.945, -11.282, 8.088], [-6.514, 1.591, 8.088], [-10.23, -4.845, 8.088], [-10.229, -8.026, 8.089], [-17.661, -8.026, 8.089], [-6.513, -1.59, 8.089], [-15.634, -6.436, 8.052], [-4.486, 0.0, 8.052], [-8.202, -6.436, 8.052], [-12.62, -8.986, 8.053], [-5.188, 3.886, 8.053], [-8.904, -2.55, 8.053], [-12.62, -3.885, 8.052], [-16.336, -10.321, 8.052], [-5.188, -3.885, 8.052], [-14.864, -8.581, 9.327], [-3.716, -2.145, 9.327], [-11.148, -2.145, 9.327], [-14.864, -4.291, 9.327], [-3.716, 2.145, 9.327], [-7.432, -4.291, 9.327], [-16.72, -6.438, 10.608], [-5.589, 0.006, 10.634], [-9.292, -6.446, 10.604], [-12.066, -8.047, 10.607], [-4.643, 4.843, 10.638], [-8.359, -1.61, 10.607], [-12.073, -4.832, 10.572], [-0.929, 1.609, 10.636], [-8.362, 1.61, 10.639], [-14.068, -6.441, 10.605], [-2.933, 0.01, 10.663], [-10.353, -0.008, 10.627], [-13.396, -10.347, 10.628], [-5.974, 2.545, 10.662], [-9.682, -3.908, 10.605], [-13.398, -2.54, 10.628], [-2.255, 3.906, 10.654], [-5.971, -2.53, 10.652], [-14.846, -4.29, 11.912], [-3.724, 2.168, 11.971], [-7.434, -4.319, 11.922], [-14.837, -8.592, 11.921], [-3.732, -2.129, 11.972], [-11.16, -2.161, 11.911], [-12.931, -6.468, 13.044], [-1.877, 0.036, 13.238], [-9.292, -0.008, 13.147], [-13.922, -11.268, 13.151], [-6.526, 1.648, 13.246], [-10.229, -4.906, 13.044], [-10.189, -8.099, 13.198], [-2.787, 4.867, 13.2], [-6.541, -1.586, 13.193], [-15.576, -6.431, 13.073], [-4.504, 0.028, 13.131], [-8.19, -6.477, 13.122], [-12.592, -9.02, 13.125], [-5.205, 3.91, 13.141], [-8.94, -2.597, 13.069], [-12.594, -3.933, 13.076], [-1.482, 2.596, 13.128], [-5.226, -3.851, 13.138], [-14.792, -8.516, 14.565], [-3.732, -2.047, 14.698], [-11.177, -2.276, 14.562], [-14.736, -4.334, 14.562], [-3.767, 2.172, 14.7], [-7.53, -4.322, 14.564], [-15.865, -1.431, 15.368], [-13.444, -2.462, 16.225], [-19.38, -4.809, 15.356], [-16.969, -3.852, 16.131], [-14.356, -5.075, 17.08], [-15.717, 1.483, 15.395], [-19.489, -7.993, 15.423], [-16.509, -6.382, 15.397], [-18.367, -1.65, 17.186], [-24.665, -9.002, 16.046], [-21.012, -10.351, 16.233], [-20.748, -2.461, 16.053], [-26.548, -10.665, 17.187], [-23.305, -11.371, 15.367], [-20.499, -12.858, 15.42], [-21.378, -6.29, 16.301], [-27.991, -12.724, 15.364], [-25.353, -12.978, 16.138], [-27.1, -8.197, 15.391], [-29.298, -9.404, 17.079], [-16.918, -0.393, 19.01], [-14.733, -0.226, 17.516], [-20.537, -2.378, 18.84], [-17.931, -3.911, 18.69], [-15.112, -2.809, 18.572], [-12.476, -4.125, 18.883], [-20.446, -5.274, 18.745], [-18.301, -6.366, 17.459], [-15.976, -6.108, 18.94], [-23.849, -6.212, 18.671], [-22.499, -8.35, 17.52], [-19.858, -8.179, 18.675], [-27.588, -8.543, 18.948], [-24.823, -9.185, 18.845], [-22.313, -10.685, 18.722], [-18.702, -10.437, 17.533], [-28.36, -11.292, 19.012], [-24.777, -12.172, 18.682], [-22.486, -13.102, 17.462], [-27.171, -14.061, 18.578], [-15.973, -1.945, 21.023], [-13.372, -2.589, 21.023], [-19.317, -3.876, 21.023], [-16.716, -4.52, 21.023], [-14.115, -5.163, 21.023], [-15.23, 0.629, 21.023], [-20.06, -6.45, 21.023], [-17.459, -7.094, 21.023], [-18.574, -1.302, 21.023], [-23.404, -8.381, 21.023], [-20.803, -9.025, 21.023], [-21.918, -3.232, 21.023], [-26.749, -10.312, 21.023], [-24.148, -10.956, 21.023], [-21.546, -11.599, 21.023], [-22.661, -5.807, 21.023], [-27.492, -12.886, 21.023], [-24.891, -13.53, 21.023], [-26.006, -7.738, 21.023], [-29.35, -9.668, 21.023], [-16.902, -0.336, 23.018], [-14.3, -0.98, 23.018], [-20.246, -2.267, 23.018], [-17.645, -2.91, 23.018], [-15.044, -3.554, 23.018], [-12.443, -4.198, 23.018], [-20.989, -4.841, 23.018], [-18.388, -5.485, 23.018], [-15.787, -6.129, 23.018], [-24.333, -6.772, 23.018], [-21.732, -7.416, 23.018], [-19.131, -8.059, 23.018], [-27.678, -8.703, 23.018], [-25.077, -9.347, 23.018], [-22.476, -9.99, 23.018], [-19.874, -10.634, 23.018], [-28.421, -11.278, 23.018], [-25.82, -11.921, 23.018], [-23.219, -12.565, 23.018], [-26.563, -14.496, 23.018]]}, "structure_relaxed_by_DFT": {"cell_angstrom": [[-3.716, 6.436, 0.0], [-14.864, -12.872, 0.0], [0.0, 0.0, 28.518]], "elements": ["Ti", "Ti", "Ti", "Ti", "Ti", "Ti", "Ti", "Ti", "Ti", "Si", "Si", "Si", "Si", "Si", "Si", "Si", "Si", "Si", "Ti", "Ti", "Ti", "Ti", "Ti", "Ti", "Ti", "Ti", "Ti", "Ti", "Ti", "Ti", "Ti", "Ti", "Ti", "Si", "Si", "Si", "Si", "Si", "Si", "Si", "Si", "Si", "Ti", "Ti", "Ti", "Ti", "Ti", "Ti", "Ti", "Ti", "Ti", "Ti", "Ti", "Ti", "Ti", "Ti", "Ti", "Si", "Si", "Si", "Si", "Si", "Si", "Si", "Si", "Si", "Ti", "Ti", "Ti", "Ti", "Ti", "Ti", "Ti", "Ti", "Ti", "Ti", "Ti", "Ti", "Ti", "Ti", "Ti", "Si", "Si", "Si", "Si", "Si", "Si", "Si", "Si", "Si", "Ti", "Ti", "Ti", "Ti", "Ti", "Ti", "Al", "Al", "Al", "Al", "Al", "Al", "Al", "Al", "Al", "Al", "Al", "Al", "Al", "Al", "Al", "Al", "Al", "Al", "Al", "Al", "Al", "Al", "Al", "Al", "Al", "Al", "Al", "Al", "Al", "Al", "Al", "Al", "Al", "Al", "Al", "Al", "Al", "Al", "Al", "Al", "Al", "Al", "Al", "Al", "Al", "Al", "Al", "Al", "Al", "Al", "Al", "Al", "Al", "Al", "Al", "Al", "Al", "Al", "Al", "Al", "Al", "Al", "Al", "Al", "Al", "Al", "Al", "Al", "Al", "Al", "Al", "Al", "Al", "Al", "Al", "Al", "Al", "Al", "Al", "Al"], "positions_angstrom": [[-16.707, -6.435, 5.673], [-5.559, 0.001, 5.673], [-9.275, -6.435, 5.673], [-12.084, -8.059, 5.672], [-4.653, 4.814, 5.672], [-8.369, -1.622, 5.672], [-12.084, -4.812, 5.672], [-15.8, -11.248, 5.672], [-8.368, 1.624, 5.672], [-14.02, -6.435, 5.5], [-2.872, 0.001, 5.5], [-10.304, 0.001, 5.5], [-13.426, -10.383, 5.5], [-5.994, 2.489, 5.5], [-9.71, -3.947, 5.5], [-13.426, -2.487, 5.503], [-17.142, -8.924, 5.503], [-5.994, -2.487, 5.503], [-14.863, -4.291, 6.614], [-3.716, 2.146, 6.614], [-7.431, -4.291, 6.614], [-14.862, -8.58, 6.614], [-3.714, -2.144, 6.614], [-11.146, -2.144, 6.614], [-12.982, -6.435, 8.087], [-1.835, 0.001, 8.087], [-9.267, 0.001, 8.087], [-13.945, -11.282, 8.088], [-6.514, 1.591, 8.088], [-10.23, -4.845, 8.088], [-10.229, -8.026, 8.089], [-17.661, -8.026, 8.089], [-6.513, -1.59, 8.089], [-15.634, -6.436, 8.052], [-4.486, 0.0, 8.052], [-8.202, -6.436, 8.052], [-12.62, -8.986, 8.053], [-5.188, 3.886, 8.053], [-8.904, -2.55, 8.053], [-12.62, -3.885, 8.052], [-16.336, -10.321, 8.052], [-5.188, -3.885, 8.052], [-14.864, -8.581, 9.327], [-3.716, -2.145, 9.327], [-11.148, -2.145, 9.327], [-14.864, -4.291, 9.327], [-3.716, 2.145, 9.327], [-7.432, -4.291, 9.327], [-16.72, -6.432, 10.594], [-5.587, 0.009, 10.616], [-9.301, -6.448, 10.582], [-12.059, -8.039, 10.582], [-4.643, 4.846, 10.614], [-8.363, -1.607, 10.595], [-12.067, -4.842, 10.56], [-0.924, 1.61, 10.614], [-8.362, 1.605, 10.612], [-14.074, -6.442, 10.585], [-2.937, 0.011, 10.655], [-10.365, -0.007, 10.614], [-13.39, -10.335, 10.616], [-5.972, 2.55, 10.658], [-9.678, -3.904, 10.587], [-13.391, -2.549, 10.603], [-2.252, 3.905, 10.647], [-5.971, -2.533, 10.646], [-14.842, -4.296, 11.885], [-3.72, 2.169, 11.953], [-7.442, -4.318, 11.905], [-14.834, -8.584, 11.904], [-3.735, -2.129, 11.954], [-11.153, -2.165, 11.886], [-12.92, -6.467, 12.988], [-1.869, 0.043, 13.181], [-9.302, -0.01, 13.086], [-13.922, -11.257, 13.085], [-6.532, 1.639, 13.179], [-10.234, -4.918, 12.988], [-10.177, -8.116, 13.103], [-2.79, 4.875, 13.142], [-6.541, -1.583, 13.141], [-15.58, -6.424, 13.064], [-4.506, 0.031, 13.128], [-8.193, -6.479, 13.102], [-12.587, -9.015, 13.099], [-5.204, 3.919, 13.124], [-8.941, -2.593, 13.062], [-12.587, -3.943, 13.066], [-1.483, 2.605, 13.126], [-5.228, -3.851, 13.126], [-14.777, -8.482, 14.523], [-3.71, -2.05, 14.656], [-11.171, -2.285, 14.508], [-14.733, -4.332, 14.508], [-3.81, 2.192, 14.655], [-7.562, -4.312, 14.523], [-15.802, -1.419, 15.311], [-13.416, -2.499, 16.231], [-19.338, -4.833, 15.321], [-16.941, -3.823, 16.117], [-14.329, -5.125, 17.012], [-15.703, 1.453, 15.366], [-19.475, -7.956, 15.406], [-16.561, -6.358, 15.36], [-18.418, -1.602, 17.134], [-24.658, -9.008, 15.98], [-21.05, -10.364, 16.276], [-20.745, -2.458, 15.976], [-26.557, -10.608, 17.139], [-23.303, -11.416, 15.321], [-20.531, -12.856, 15.404], [-21.375, -6.26, 16.259], [-28.027, -12.767, 15.311], [-25.378, -12.986, 16.106], [-27.086, -8.143, 15.359], [-29.267, -9.462, 17.013], [-16.888, -0.448, 18.967], [-14.68, -0.312, 17.504], [-20.542, -2.32, 18.788], [-17.898, -3.806, 18.668], [-15.03, -2.93, 18.604], [-12.454, -4.172, 18.817], [-20.45, -5.218, 18.728], [-18.29, -6.296, 17.428], [-15.939, -6.048, 18.917], [-23.923, -6.194, 18.663], [-22.522, -8.31, 17.479], [-19.831, -8.13, 18.656], [-27.66, -8.526, 18.916], [-24.877, -9.12, 18.793], [-22.417, -10.635, 18.732], [-18.693, -10.409, 17.477], [-28.33, -11.34, 18.969], [-24.891, -12.152, 18.659], [-22.553, -13.053, 17.428], [-27.08, -14.176, 18.603], [-15.968, -1.946, 20.982], [-13.367, -2.589, 20.982], [-19.313, -3.876, 20.982], [-16.711, -4.52, 20.982], [-14.11, -5.164, 20.982], [-15.225, 0.629, 20.982], [-20.056, -6.451, 20.982], [-17.455, -7.094, 20.982], [-18.569, -1.302, 20.982], [-23.4, -8.382, 20.982], [-20.799, -9.025, 20.982], [-21.914, -3.233, 20.982], [-26.744, -10.313, 20.982], [-24.143, -10.956, 20.982], [-21.542, -11.6, 20.982], [-22.657, -5.807, 20.982], [-27.488, -12.887, 20.982], [-24.886, -13.531, 20.982], [-26.001, -7.738, 20.982], [-29.346, -9.669, 20.982], [-16.897, -0.337, 22.977], [-14.296, -0.98, 22.977], [-20.242, -2.267, 22.977], [-17.64, -2.911, 22.977], [-15.039, -3.555, 22.977], [-12.438, -4.198, 22.977], [-20.985, -4.842, 22.977], [-18.384, -5.486, 22.977], [-15.782, -6.129, 22.977], [-24.329, -6.773, 22.977], [-21.728, -7.416, 22.977], [-19.127, -8.06, 22.977], [-27.673, -8.704, 22.977], [-25.072, -9.347, 22.977], [-22.471, -9.991, 22.977], [-19.87, -10.634, 22.977], [-28.416, -11.278, 22.977], [-25.815, -11.922, 22.977], [-23.214, -12.565, 22.977], [-26.559, -14.496, 22.977]]}, "work_of_adhesion_is_capped": "The calculated work to part is larger than the metal's own work of cohesion, so the work of adhesion is the latter. The work to part is the interface's, and a margin of under about 0.1 J/m² doesn't settle which would break first.", "notes_on_the_results": {"known_limit": "The work to part is the strained film's, while the metal's surface energy is the unstrained one. The contact angle, the cap on the work of adhesion and any interface energy therefore mix the two, and may be biased where the strain changes the film's area by over 5%, as it does in this cell. The size of that bias wasn't calculated. ", "warnings": ["The first layer's atoms have moved sideways against one another by 1.0 Å in rms, so that layer has turned or rearranged under the rest of the film, and the results are for that structure. In PET-MAD this placing takes 2.93 J/m² to part, against a median of 2.89 for all 16.", "The ceramic's top, from which the height is taken, is at its highest Ti, and 0.23 Å above the bare face's. Of the atoms in its outer 1 Å, 4 of 6 Ti have risen by 0.10 to 0.23 Å. The rest have kept their heights within 0.1 Å.", "In every placing that PET-MAD tried, some atom left its layer, so this interface is not abrupt.", "By PET-MAD's energies of known phases, these two would react, by 0.13 eV an atom. This is their contact before any new phase has grown."]}, "run_times": ["search of a film's placings with PET-MAD (176 atoms): 404 s on 16 vCPUs (AMD EPYC).", "r²SCAN+rVV10 relaxation of a slab, 6 runs (80 to 176 atoms): 51 to 1,598 s each on 16 vCPUs (Intel Xeon)."]}